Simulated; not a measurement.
{"series": "The electrode's outermost Mo site at interface 1, in a stack of amorphous Al₂O₃ between Mo(110) electrodes, by what takes it", "what_changes": "what takes it", "about": "These values are gathered from the members' own records, and the series may have further members that aren't given here. A pair of members is compared in the methods that have both. The methods disagree on it if two put it in opposite orders, each by more than any stated margin, and it's otherwise too close to tell if one is within that margin. Signs are counted likewise. A percentage is null where the mean size is within the margin. Agreement between methods doesn't show that they're right.", "quantities": [{"quantity": "the formation energy at the electrode's Fermi level, with atoms from their elements, in eV", "methods_and_checks": ["Plane-wave PAW DFT, with waves that fade out about a cutoff of 510 eV and end at 561, a shifted 2×2×1 k-mesh and 0.2 eV of Gaussian smearing, extrapolated to none. The meta-GGA r²SCAN relaxed all the atoms, and so did the screened hybrid HSE06 for a defect that was put over 3.5 Å into the oxide. The other values, with the meta-GGA LAK's and the GGA PBEsol's, are single points on r²SCAN's structures. Each functional's last run had a search for lower electronic states, and a free spin unless a note says otherwise. A hybrid gives the oxide the widest gap of these, and is the least suited to the metal. Against 10 measured barriers for electrons, in stacks with stoichiometric interfaces, HSE06 was 1.34 eV off on average (42% of their size), mostly too low. That failed our check, as it did no better between like cases than predicting no change. Against 8 measured barriers for electrons, in stacks with oxidised interfaces, HSE06 was 0.80 eV off on average (25% of their size), mostly too low. That failed our check, as it did no better between like cases than predicting no change. A defect's shift of the barrier had the measured sign in 9 of 9 cases in HSE06, as a median over sites, though 7 of those medians were under 0.1 eV. No formation energy or size of a shift was checked. The cell is neutral, so any charge on the defect comes from the electrodes, whose Fermi level sets it. Every value is for this cell's 8.9 × 10¹³ defects per cm², with no correction to a lone defect. Inside the oxide that density favours smaller charges, lowers a positive defect's levels and raises a negative one's. No value has vibrations or temperature. The site lies in the electrode's outer plane at interface 1, where Mo80 had ten Mo and three Al."], "members": [{"member": "Al", "HSE06": -0.69, "LAK": -0.54, "r²SCAN": -0.59, "PBEsol": -0.6}, {"member": "La", "note": "In r²SCAN the bonding also changed over 5 Å from the defect (Al116–O178, Al81–O178 and O196–Al238), which is particular to this model, and the bands' shifts include that dipole.", "HSE06": 0.56, "LAK": 1.02, "r²SCAN": 0.42, "PBEsol": 0.05}, {"member": "Si", "note": "In r²SCAN the bonding also changed over 5 Å from the defect (Al118–O130 and O126–Al228), which is particular to this model, and the bands' shifts include that dipole.", "HSE06": -0.78, "LAK": -0.5, "r²SCAN": -0.66, "PBEsol": -0.86}, {"member": "a vacancy", "note": "In r²SCAN Al222 has left its own site and taken the Mo's, so the values include that move, and the vacancy is no longer at the place given. In r²SCAN the bonding also changed over 5 Å from the defect (5 bonds), which is particular to this model, and the bands' shifts include that dipole. Atoms there moved by up to 0.9 Å, so in another cell the energy could differ by half an eV or more.", "HSE06": 1.2, "LAK": 0.45, "r²SCAN": 0.91, "PBEsol": 1.05}], "agreement": {"margin": 0.05, "all methods": {"on_each_member's_sign": {"agree": 3, "disagree": 0, "too_close_to_tell": 1}, "on_each_pair's_order": {"agree": 4, "disagree": 1, "too_close_to_tell": 1}}, "LAK against HSE06": {"on_each_member's_sign": {"agree": 4, "disagree": 0}, "on_each_pair's_order": {"agree": 4, "disagree": 1, "too_close_to_tell": 1}, "mean_difference": 0.035, "mean_absolute_difference_as_percent_of_the_mean_size": 50.8, "mean_absolute_difference_in_changes_between_members_as_percent_of_their_mean_size": 52.3}, "r²SCAN against HSE06": {"on_each_member's_sign": {"agree": 4, "disagree": 0}, "on_each_pair's_order": {"agree": 6, "disagree": 0}, "mean_difference": -0.0525, "mean_absolute_difference_as_percent_of_the_mean_size": 20.1, "mean_absolute_difference_in_changes_between_members_as_percent_of_their_mean_size": 20.4}, "PBEsol against HSE06": {"on_each_member's_sign": {"agree": 3, "disagree": 0, "too_close_to_tell": 1}, "on_each_pair's_order": {"agree": 6, "disagree": 0}, "mean_difference": -0.162, "mean_absolute_difference_as_percent_of_the_mean_size": 25.7, "mean_absolute_difference_in_changes_between_members_as_percent_of_their_mean_size": 26.0}}}, {"quantity": "the shift of the electron barrier at the nearer interface, in eV", "methods_and_checks": ["Plane-wave PAW DFT, with waves that fade out about a cutoff of 510 eV and end at 561, a shifted 2×2×1 k-mesh and 0.2 eV of Gaussian smearing, extrapolated to none. The meta-GGA r²SCAN relaxed all the atoms, and so did the screened hybrid HSE06 for a defect that was put over 3.5 Å into the oxide. The other values, with the meta-GGA LAK's and the GGA PBEsol's, are single points on r²SCAN's structures. Each functional's last run had a search for lower electronic states, and a free spin unless a note says otherwise. A hybrid gives the oxide the widest gap of these, and is the least suited to the metal. Against 10 measured barriers for electrons, in stacks with stoichiometric interfaces, HSE06 was 1.34 eV off on average (42% of their size), mostly too low. That failed our check, as it did no better between like cases than predicting no change. Against 8 measured barriers for electrons, in stacks with oxidised interfaces, HSE06 was 0.80 eV off on average (25% of their size), mostly too low. That failed our check, as it did no better between like cases than predicting no change. A defect's shift of the barrier had the measured sign in 9 of 9 cases in HSE06, as a median over sites, though 7 of those medians were under 0.1 eV. No formation energy or size of a shift was checked. The cell is neutral, so any charge on the defect comes from the electrodes, whose Fermi level sets it. Every value is for this cell's 8.9 × 10¹³ defects per cm², with no correction to a lone defect. Inside the oxide that density favours smaller charges, lowers a positive defect's levels and raises a negative one's. No value has vibrations or temperature. The site lies in the electrode's outer plane at interface 1, where Mo80 had ten Mo and three Al."], "members": [{"member": "Al", "HSE06": -0.23, "LAK": -0.22, "r²SCAN": -0.21, "PBEsol": -0.18}, {"member": "La", "note": "In r²SCAN the bonding also changed over 5 Å from the defect (Al116–O178, Al81–O178 and O196–Al238), which is particular to this model, and the bands' shifts include that dipole.", "HSE06": -0.45, "LAK": -0.46, "r²SCAN": -0.44, "PBEsol": -0.39}, {"member": "Si", "note": "In r²SCAN the bonding also changed over 5 Å from the defect (Al118–O130 and O126–Al228), which is particular to this model, and the bands' shifts include that dipole.", "HSE06": -0.46, "LAK": -0.45, "r²SCAN": -0.43, "PBEsol": -0.38}, {"member": "a vacancy", "note": "In r²SCAN Al222 has left its own site and taken the Mo's, so the values include that move, and the vacancy is no longer at the place given. In r²SCAN the bonding also changed over 5 Å from the defect (5 bonds), which is particular to this model, and the bands' shifts include that dipole. Atoms there moved by up to 0.9 Å, so in another cell the energy could differ by half an eV or more.", "HSE06": 0.49, "LAK": 0.47, "r²SCAN": 0.48, "PBEsol": 0.44}], "agreement": {"margin": 0.02, "all methods": {"on_each_member's_sign": {"agree": 4, "disagree": 0}, "on_each_pair's_order": {"agree": 5, "disagree": 0, "too_close_to_tell": 1}}, "LAK against HSE06": {"on_each_member's_sign": {"agree": 4, "disagree": 0}, "on_each_pair's_order": {"agree": 5, "disagree": 0, "too_close_to_tell": 1}, "mean_difference": -0.0025, "mean_absolute_difference_as_percent_of_the_mean_size": 3.1, "mean_absolute_difference_in_changes_between_members_as_percent_of_their_mean_size": 3.6}, "r²SCAN against HSE06": {"on_each_member's_sign": {"agree": 4, "disagree": 0}, "on_each_pair's_order": {"agree": 5, "disagree": 0, "too_close_to_tell": 1}, "mean_difference": 0.0125, "mean_absolute_difference_as_percent_of_the_mean_size": 4.3, "mean_absolute_difference_in_changes_between_members_as_percent_of_their_mean_size": 4.2}, "PBEsol against HSE06": {"on_each_member's_sign": {"agree": 4, "disagree": 0}, "on_each_pair's_order": {"agree": 5, "disagree": 0, "too_close_to_tell": 1}, "mean_difference": 0.035, "mean_absolute_difference_as_percent_of_the_mean_size": 14.7, "mean_absolute_difference_in_changes_between_members_as_percent_of_their_mean_size": 13.0}}}]}